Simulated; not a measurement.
{"fragment": "O", "formula": "O", "face": "NiSi₂(111)", "about": "Part of a network of reactions for the thermal atomic layer deposition of NiSi2 on itself. The slab was cut from the crystal at rev-vdW-DF2's lattice (a = 5.437 Å), and is 10.9 Å thick, with its lowest 50% of atoms held and Si outermost. In rev-vdW-DF2 it had the lowest surface energy of 18 endings of 9 low-index faces that aren't polar, each in its smallest cell, at chemical potentials midway between those of the film's equilibria with its two neighbouring solids. In rev-vdW-DF2's tests of this slab with Cl, CO and an adatom, a finer k-mesh than the energies' moved an energy of adsorption by up to 0.02 eV (2.5%), a wider cell (where the site was the same) by 0.009 eV (1.1%), and more held layers by 0.01 eV (1.2%), where the percentages are of those energies' mean size.", "method": "Plane-wave PAW DFT. rev-vdW-DF2 made the structures and vibrations, from starts that learned potentials proposed, and r²SCAN+rVV10, optB88-vdW and RPBE are single points on those structures. optB88-vdW is close kin to rev-vdW-DF2, so their agreement shows little, and RPBE has no dispersion, so it binds large fragments too weakly. A star marks what is adsorbed. Each fragment is alone in its cell on a clean face, where a film that grows is crowded and rough. Energies are electronic, with no zero-point energy unless they say so. The slab is Ni36Si72, with its lowest 54 atoms held, in a cell of 1.15 nm² by 25 Å, with a dipole correction. Its k-mesh is 2×2 shifted for structures and 3×3 shifted for energies, which are extrapolated from a Gaussian smearing of 0.2 eV. Each energy had a search for lower electronic states. rev-vdW-DF2's also tested for a magnet, and the other methods have spin only where it found one. Free molecules and solids were relaxed in rev-vdW-DF2 too, in cells and meshes of their own, and each method has one cutoff for them and the slab. Atoms count as bonded within 1.22 times the sum of their covalent radii plus 0.1 Å, and hollows of different stacking aren't told apart. Wavenumbers are with the slab held still, so by the reduced mass the stretch of a bond to one of its atoms is too low, by up to about half where that atom is much the lighter.", "search": "The learned potential PET-MAD relaxed 32 starts, which were made by docking it at random sites. Another learned potential relaxed 48 more starts. DFT relaxed 2 of the proposed structures.", "known_errors": ["Against 9 binding energies of H, O and small molecules on Ru, Rh and Ir, derived from measurements, the mean absolute error was 0.33 eV (29% of the mean size) in rev-vdW-DF2, 0.49 (43%) in r²SCAN+rVV10, 0.33 (29%) in optB88-vdW and 0.29 (25%) in RPBE. In rev-vdW-DF2, all of them were too strong. RPBE's error is mostly that of NH₃ and two alkanes, which it binds too weakly or not at all. In rev-vdW-DF2, 7 differences between them of over 0.2 eV (0.61 on average) were 25% off, and 100% had the right sign. So rev-vdW-DF2 missed our pass mark (0.2 eV and 25%, with differences under 50% off and 85% right in sign). Trends between faces are barely tested. No measured case had a halogen, a precursor or a large ligand, or was on Mo or a compound.", "A random 75 early fragments were searched again, about three times as hard and from another seed. In rev-vdW-DF2 that found a state over 0.1 eV lower (3% of a mean formation energy) in 6 of them, by at most 0.8 eV. The larger ones among them had had about 50 to 65 starts on PET-MAD, where later ones have 112."], "formation_energy_eV": {"reaction": "H2O(g) → O* + H2(g)", "rev-vdW-DF2": -0.07, "r²SCAN+rVV10": -0.01, "optB88-vdW": -0.22, "RPBE": 0.11, "range": "0.33 eV, 322% of their mean size (0.21 eV without RPBE)", "signs": "differ, but only by RPBE's"}, "in_rev-vdW-DF2": {"bonded": "O to 1 Si", "bonds_to_the_slab_Å": {"O1–Si(s)": [1.55]}, "bader_charge_e": -1.35, "work_function_eV": {"clean": 4.74, "with_it": 5.47}, "largest_move_of_a_slab_atom_Å": 0.17, "poses_and_their_eV_above_it_on_the_structures_mesh": [["O to 1 Si", 0.0], ["O to 1 Ni and 1 Si", 0.02]], "structure_Å": "O1 0.00 0.00 1.72; Si(s) 0.02 -0.01 0.17"}, "run_times": ["a search for a fragment's poses with the learned potential PET-MAD (109 atoms): 77 s on 16 vCPUs (AMD EPYC).", "relaxations with a learned potential, and not DFT (109 atoms): 3 s on one shared H100.", "rev-vdW-DF2 relaxation of a slab, 3 runs (108 to 109 atoms): 33 to 67 s each on 16 vCPUs (AMD EPYC).", "rev-vdW-DF2 single point on a slab, with a search for lower electronic states, 4 runs (108 to 109 atoms): 17 to 364 s each on 16 vCPUs (AMD EPYC).", "r²SCAN+rVV10 single point on a slab, with a search for lower electronic states, 2 runs (108 to 109 atoms): 141 to 149 s each on 16 vCPUs (AMD EPYC).", "optB88-vdW single point on a slab, with a search for lower electronic states, 2 runs (108 to 109 atoms): 29 to 40 s each on 16 vCPUs (AMD EPYC).", "RPBE single point on a slab, with a search for lower electronic states, 2 runs (108 to 109 atoms): 36 to 47 s each on 16 vCPUs (AMD EPYC).", "rev-vdW-DF2 force constants of an adsorbate by finite differences in the DFT code (109 atoms): 177 s on 16 vCPUs (AMD EPYC)."]}